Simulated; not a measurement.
{"formula": "Ca3Mg2Ni13", "space_group": "R-3m", "property": "magnetic moments under pressure", "method": {"name": "r²SCAN, from cells of slightly less and more volume with the shape and atoms relaxed, at 0 K", "program": "dft", "known_error": "In our tests of r²SCAN on three strongly magnetic metals, the net moment's fall with pressure was within 12% of the measured one in two of them, but three times too small in YFe₂, and in 29 crystals whose d ln m/d ln V was 1 or more, another meta-GGA found no magnetic order in half, and typically differed by a factor of two in the rest."}, "notes": ["The remaining notes are on the crystal's structure and ground state.", "r²SCAN can give a metal moments that are too large, or that the real one lacks, and can choose the wrong order."], "values": {"log_moment_slope_with_log_volume": 1.98, "hydrostatic_bulk_modulus_GPa": 120}, "structure": {"cell": {"a": 4.893, "c": 35.835}, "sites": [["Ca", "3a", 0, 0, 0], ["Ca", "6c", 0, 0, 0.4571], ["Mg", "6c", 0, 0, 0.0915], ["Ni", "6c", 0, 0, 0.2229], ["Ni", "6c", 0, 0, 0.3342], ["Ni", "9d", 0.5, 0, 0.5], ["Ni", "18h", 0.1654, 0.8346, 0.279]], "relaxed_in": "r²SCAN", "starting_structure": "a calculated one from the Materials Project"}, "ground_state": {"method": "r²SCAN", "program": "dft", "energy_above_hull_meV_per_atom": 19, "magnetic_order": "ferromagnetic"}, "notes_on_the_results": {"notes": ["With 2% less and more volume (steps of 0.02 in ln V), and the shape and atoms relaxed, in the same magnetic order, the pressure changes by +2.51 and −2.29 GPa, which is a bulk modulus of 120 GPa. Each 1% of volume changes a by 0.34% and c by 0.33%.", "The integral of the spin density's size, which is 0.37 μB per atom, changes by −3.91% when squeezed and by +4.00% when stretched, so d ln m/d ln V is 1.98. The net moment changes by −0.181 and +0.186 μB per formula unit."]}, "run_times": {"this_property": ["r²SCAN relaxation in a fixed cell, 5 runs (18 atoms, 432 k-points, spin-polarised): from 52 s (1 step) to 1.8 min (4 steps) on 16 vCPUs (Intel Xeon), summing to 7.0 min."]}}